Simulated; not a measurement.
{"formula": "Ca2Ir2Ga3Sn", "space_group": "Cm", "property": "plasma frequency and Fermi velocity", "method": {"name": "r²SCAN", "program": "The DFT code and BoltzTraP2 26.3.1", "known_error": "In our tests on 28 metals, its plasma frequencies missed the measured ones by 13% in the median and were mostly too high, most of all in the magnets Fe and FeSn, at 1.7 and 2.6 times the measured."}, "notes": ["BoltzTraP2 interpolated the bands from 2620 irreducible k-points. The sums over the Fermi surface are at 300 K, without spin–orbit coupling. The plasma frequency is Drude's, unscreened. All electrons are taken to have one mean free path λ, which isn't calculated. Correlations that make electrons heavier are left out."], "structure": {"cell": {"a": 10.59, "b": 4.2, "c": 7.206, "beta": 90.28}, "sites": [["Ca", "2a", 0, 0, 0], ["Ca", "2a", 0.1311, 0, 0.5208], ["Ir", "2a", 0.2735, 0, 0.0163], ["Ir", "2a", 0.8474, 0, 0.5273], ["Ga", "2a", 0.3988, 0, 0.7166], ["Ga", "2a", 0.7211, 0, 0.8269], ["Ga", "2a", 0.7211, 0, 0.2141], ["Sn", "2a", 0.4231, 0, 0.3176]], "relaxed_in": "r²SCAN", "starting_structure": "a calculated one from the Open Quantum Materials Database"}, "values": {"plasma_frequency_eV": 4.42, "rms_fermi_velocity_1e5_m_per_s": 5.8, "resistivity_times_mean_free_path_1e-16_ohm_m2": 15.3, "lowest_plasma_frequency_eV": 2.85, "highest_plasma_frequency_eV": 5.21, "resistivity_times_mean_free_path_along_best_axis_1e-16_ohm_m2": 11.1, "resistivity_times_mean_free_path_along_worst_axis_1e-16_ohm_m2": 30.8}, "ground_state": {"method": "r²SCAN", "program": "dft", "energy_above_hull_meV_per_atom": 28, "magnetic_order": "none"}, "notes_on_the_results": {"notes": ["The plasma frequency is 5.21 eV along b, 4.84 along c and 2.85 along a, with a root mean square of 4.42. On their own k-mesh, these sums have 0.45 states per eV and atom at the Fermi level.", "The resistivity times λ is 11.1 × 10⁻¹⁶ Ω m² along b, 13.5 along c and 30.8 along a, with a harmonic mean of 15.3."]}, "run_times": {"this_property": ["r²SCAN single point with band energies, 8 runs (8 atoms, 288 k-points): from 16 s (bands at 148 k-points) to 32 s (bands at 1,310 k-points) on 16 vCPUs (AMD EPYC), summing to 3.1 min.", "BoltzTraP2, band interpolation and Boltzmann transport, 4 runs (8 atoms, 5 bands): from 4 s (148 irreducible k-points) to 30 s (2,620 irreducible k-points) on 4 vCPUs (AMD EPYC), summing to 46 s.", "Together these used 52 vCPU-minutes."]}}